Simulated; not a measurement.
{"formula": "ThPu2N4", "space_group": "Cmcm", "property": "magnetic ground state among collinear orders", "method": {"name": "r²SCAN", "program": "dft", "known_error": "On compounds of Ce, Yb and the actinides in our tests, it told rightly whether a magnet has a net moment or is an antiferromagnet in 29 of 41, and gave moments to 30 of 43 that have no magnetic order."}, "notes": ["The moments are spins alone, and a site's is that within a sphere whose radius is about 0.4 of its atom's shortest bond.", "A label such as N1 counts that element's sites, in the structure's order.", "The values with spin–orbit coupling rest on a further run, with no atom moved and the spins started along c. All the others leave it out. A small change in an actinide's spin doesn't show that the coupling matters little.", "The polarisation is averaged over about 0.1 eV.", "A partly filled 5f shell has several states in r²SCAN, and a calculation can end in one that is up to 0.1 eV per atom above the lowest, with another gap and another ranking of the magnetic orders. In our tests, r²SCAN's volumes for metals with moments on plutonium ran from 6% too small to 10% too large.", "The moments on plutonium are the spins alone, without the orbital moment, which opposes the spin and is usually as large or larger. The real moments on plutonium, and their order, may be quite different, and in many such metals they vanish.", "r²SCAN can give a metal moments that are too large, or that the real one lacks, and can choose the wrong order."], "caution": "Some of these results are doubtful; see the notes after them.", "values": {"magnetic_order": "ferromagnetic", "kind_of_order_is_decided_in_this_method": true, "net_moment_μB_per_formula_unit": 8.0, "magnetisation_T": 0.87, "site_moments_μB": {"Pu": 3.58, "N1": -0.15, "N2": -0.13, "N3": -0.17}, "spin_polarisation_at_fermi_level_percent": 100, "whole_band_gap_of_the_insulating_spin_eV": 1.34, "with_spin_orbit": {"sizes_of_spin_moments_μB": {"Pu": 3.4, "N": 0.14}, "net_spin_moment_μB_per_formula_unit": 7.72}, "without_it_on_the_same_k_points": {"sizes_of_spin_moments_μB": {"Pu": 3.58, "N": 0.16}, "net_spin_moment_μB_per_formula_unit": 8.0}, "list_of_orders": [{"order": "parallel spins", "energy_meV_per_magnetic_atom": 0}, {"order": "spins opposed in all of the Pu–Pu pairs at 3.38 Å, none at 3.44 Å, none at 3.56 Å, none at 3.89 Å and all at 4.83 Å", "energy_meV_per_magnetic_atom": 9.7}, {"order": "spins opposed in all of the Pu–Pu pairs at 3.38 Å, none at 3.44 Å, none at 3.56 Å, all at 3.89 Å and all at 4.83 Å", "energy_meV_per_magnetic_atom": 17.4}, {"order": "spins opposed in none of the Pu–Pu pairs at 3.38 Å, none at 3.44 Å, none at 3.56 Å, all at 3.89 Å and none at 4.83 Å", "energy_meV_per_magnetic_atom": 20}]}, "structure": {"cell": {"a": 3.441, "b": 11.52, "c": 10.792}, "sites": [["Th", "4c", 0, 0.1119, 0.25], ["Pu", "8f", 0, 0.3685, 0.0699], ["N", "4a", 0, 0, 0], ["N", "4c", 0, 0.4676, 0.25], ["N", "8f", 0, 0.2782, 0.6113]], "relaxed_in": "r²SCAN", "starting_structure": "a calculated one from the Alexandria database"}, "ground_state": {"method": "r²SCAN", "program": "dft", "energy_above_hull_meV_per_atom": 3}, "notes_on_the_results": {"notes": ["By their coarse meshes of k-points, the list's energies can be several meV off.", "The pairs that N bridges at over 140° are Pu–N–Pu at 4.83 Å (180°).", "This is the lowest state found from 13 collinear starts. The list's distances and energies, per Pu, are from rougher runs with fewer k-points, on the structure relaxed from parallel spins. With the two compared states relaxed and with the full k-points, the best other state lies 9.6 meV per Pu higher. The list leaves out further states, from +61 up.", "It is a half-metal, with its gap in the minority spin. DFT can miss strong correlation in the 5f bands of plutonium, so the real states at the Fermi level may be quite different.", "The ground state's bands, in r²SCAN, touch or overlap only slightly, and that functional can close a real gap.", "Spin–orbit coupling takes the ground state's density of states at the Fermi level from 0.13 to 0.19 per eV per atom."]}}